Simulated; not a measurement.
{"formula": "PtGeSe4", "space_group": "C2/m", "property": "large polarons", "method": {"name": "r²SCAN+rVV10, by Fröhlich's model and Feynman's solution of it, from the band masses, the Born charges and the vibrations at Γ, with the response to a field in r²SCAN", "program": "dft", "known_error": "In our tests on six simple semiconductors and halides, the electrons' coupling lay within 20% of the value that follows from measurements in five (listed by Devreese, arXiv:cond-mat/0004497) and was half of it in CuCl (whose measured phonon we took from memory), and holes, edges of d or f bands and compounds of Pb, Bi or Po weren't tested."}, "notes": ["Spin–orbit coupling is left out. Where an edge is made of the levels of Pt or Se, other than s levels, it can change that carrier's mass severalfold, and the other values change with the mass.", "Masses are in electron masses, at the polar phonons' energy from each band edge, and α is the Fröhlich coupling. The model leaves out short-range forces, which can trap a carrier whatever its α.", "Here k is in the reciprocal vectors of the cell that is given."], "caution": "Some of these results are doubtful; see the notes after them.", "values": {"electron_frohlich_coupling": null, "electron_polaron_binding_meV": null, "electron_polaron_mass_m_e": null, "hole_frohlich_coupling": 0.421, "hole_polaron_binding_meV": 9.8, "hole_polaron_mass_m_e": 0.49, "mean_longitudinal_polar_phonon_meV": 23}, "structure": {"cell": {"a": 11.786, "b": 3.66, "c": 6.29, "beta": 100.46}, "sites": [["Pt", "2a", 0, 0, 0], ["Ge", "2d", 0, 0.5, 0.5], ["Se", "4i", 0.124, 0, 0.368], ["Se", "4i", 0.382, 0, 0.1223]], "relaxed_in": "r²SCAN+rVV10", "starting_structure": "a calculated one from the Alexandria database"}, "ground_state": {"method": "r²SCAN+rVV10", "program": "dft", "energy_above_hull_meV_per_atom": 0, "magnetic_order": "none"}, "notes_on_the_results": {"notes": ["ε∞ is 13.43 and ε₀ is 18.0, and 1/ε∞ − 1/ε₀, as a mean over directions, is 0.0177. The longitudinal polar modes that screen most lie between 13 and 31 meV.", "Electrons, at the zone-boundary point k = (0.5, 0.5, −0.5): the conductivity mass is 0.82, and α uses ⟨√m⟩² = 0.86. Summed over the polar modes, α is 0.40, and with a mean phonon of 23 meV the length √(ħ/2mω) is 13.8 Å. The polaron is bound by 9.3 meV, and its mass is 0.89. With the band's anisotropy, the coupling adds to the polaron's mass, to first order, as α = 0.44 would in a round band. By direction and band, the masses run from about 0.50 to 2.1 or more, so one mass stands for them only roughly. None of these numbers for the electrons counts as a value, since in r²SCAN+rVV10 another valley at a point near k = (0.64, 0.23, 0.21), or a flat stretch of the band, lies within 0.05 eV of their edge, and the model leaves that out.", "Holes, at Γ: the conductivity mass is 0.44, and α uses ⟨√m⟩² = 0.78. Summed over the polar modes, α is 0.42, and with a mean phonon of 23 meV the length √(ħ/2mω) is 14.5 Å. The polaron is bound by 9.8 meV, and its mass is 0.49. With the band's anisotropy, the coupling adds to the polaron's mass, to first order, as α = 0.72 would in a round band. By direction and band, the masses run from about 0.12 to 5.4 or more, so one mass stands for them only roughly. Another valley at the zone-boundary point k = (1, 0, 0), 0.14 eV further from the gap, is left out.", "Each band within 0.12 eV of an edge is calculated out to 0.4 Å⁻¹ from it, and interpolated smoothly between the calculated directions. The conductivity mass is from the carriers' mean squared speed in those bands, by Boltzmann's weights. Their kT is set to two fifths of the phonons' energy, so that a parabolic band's current would be carried at that energy.", "For the coupling and the range of masses, a band is taken as a parabola in each direction, which understates α and the polaron's mass where it flattens further out. Where it doesn't reach the phonons' energy, the parabola is fitted where it comes nearest to that, and is rough. In the coupling, a split-off band counts by its Boltzmann factor at 300 K, or is left out if it's over 0.04 eV away and flat in some direction. A polaron's mass is the conductivity mass times the factor that Feynman's whole solution gives for the ellipsoid that best fits its band.", "With so narrow a calculated gap, ε∞ and a light band's mass can be far off, and the polarons' values with them.", "The remaining notes are on the crystal's structure and ground state.", "At its size, the gap in r²SCAN+rVV10 is typically 20 to 40% too narrow, by our tests, and can be under half the real one."]}, "run_times": {"this_property": ["r²SCAN+rVV10 finite-difference Γ-point phonons with their ground state (6 atoms, 200 k-points): 41 s on 16 vCPUs (AMD EPYC).", "r²SCAN DFPT permittivity and Born charges with their ground state (6 atoms, 200 k-points, 864-point k-mesh for the density and further k-points of its own for the field's response): 77 s on 16 vCPUs (AMD EPYC).", "r²SCAN+rVV10 single point with band energies (6 atoms, 200 k-points, bands at 189 k-points): 9 s on 16 vCPUs (AMD EPYC).", "r²SCAN+rVV10 single point with band energies, 7 runs (6 atoms, 200 k-points): from 8 s (bands at 5 k-points) to 18 s (bands at 105 k-points) on 4 vCPUs (AMD EPYC), summing to 78 s.", "r²SCAN+rVV10 single point with band energies (6 atoms, 200 k-points, bands at 169 k-points): 49 s on 4 vCPUs (Intel Xeon).", "Together these used 42 vCPU-minutes."]}}